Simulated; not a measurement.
{"formula": "V2AlC", "space_group": "P6_3/mmc", "property": "the optical frequencies, with the atoms that move in each", "method": {"name": "lattice dynamics at Γ, starting from the crystal as relaxed in revPBE+D3", "program": "our DFT code", "run_in": "revPBE+D3", "as_run": ["Our DFT code calculated the vibrations at Γ by perturbation theory in revPBE+D3, for the relaxed crystal."], "in_general": "The harmonic frequencies at the zone centre of the primitive cell are calculated in the ground state's own method and magnetic order, for a metal or an insulator. They leave out the longitudinal shift, anharmonicity and the rest of the zone, so they can't show that a crystal is stable. Against 15 or more crystals' measurements, r²SCAN's and HSE06's highest frequency was typically 2 or 3% off, more if soft. Our DFT code gives the force constants, or VASP the forces on displaced atoms, from which our own scripts take them. The scripts impose the crystal's symmetry and the acoustic sum rule, and find the modes."}, "notes": ["Our DFT code calculated the vibrations at Γ by perturbation theory in revPBE+D3, for the relaxed crystal."], "values": {"lowest_optical_vibration_at_Γ_in_cm⁻¹": 118, "highest_vibration_at_Γ_without_the_longitudinal_shift_in_cm⁻¹": 734}, "structure": {"cell": {"a": 2.848, "c": 12.92}, "sites": [["V", "4f", "1/3", "2/3", 0.5871], ["Al", "2c", "1/3", "2/3", 0.25], ["C", "2a", 0, 0, 0]], "relaxed_in": "revPBE+D3", "starting_structure": "a calculated one from the Materials Project"}, "notes_on_the_results": {"notes": ["Optical vibrations at Γ in cm⁻¹, each with the element that has the largest share of its kinetic energy: 118 (×2, 90% V), 171 (×2, 85% Al), 177 (90% V), 211 (×2, 81% Al), 272 (×2, 100% V), 275 (×2, 85% V), 276 (59% Al), 382 (100% V), 392 (81% Al), 434 (59% V), 703 (90% C), 704 (90% C), 733 (×2, 90% C), 734 (×2, 90% C).", "Each element's frequency in cm⁻¹, if one of its atoms moved in every primitive cell, all in step, with the other atoms held, as a root mean square over sites and directions: V 288, Al 255 and C 686. That leaves out the forces between an atom and its own copies, the nearest 2.8 Å away, so an atom that moved alone could be far faster. The root mean square of all the frequencies at Γ, with the three acoustic ones as zero, is 419 cm⁻¹."]}, "run_times": {"this_calculation": ["Our DFT code, revPBE+D3 DFPT Γ-point phonons with their ground state (8 atoms, 1,156 k-points): 83 s on 16 vCPUs (AMD EPYC)."]}}